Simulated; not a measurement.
{"formula": "CoGa2O4", "space_group": "Imma", "property": "the gap in a hybrid made for molecules, with unscreened exchange at long range", "method": {"name": "a long-range corrected hybrid, starting from the crystal as relaxed in r²SCAN+U (U = 2.3 eV on Co)", "program": "dft", "settings": {"hybrid": "CAM-B3LYP"}, "run_in": "CAM-B3LYP", "as_run": ["The DFT code calculated the crystal as relaxed in r²SCAN+U, with no atom moved and in its magnetic order, in CAM-B3LYP, which has 19% exact exchange at short range and 65% at long range, with parameters fitted to molecules."], "in_general": "CAM-B3LYP (Yanai et al., 2004) and LC-ωPBE (Vydrov and Scuseria, 2006) lack a crystal's screening. Spin–orbit coupling and zero-point motion are left out. Allowing for those, in our tests CAM-B3LYP's gaps were 1 to 3 eV too wide in semiconductors and main-group oxides, and LC-ωPBE's 4 to 5, reaching 5 and 7 with partly filled d shells. CAM-B3LYP was within about 1 eV in alkali halides and alkaline-earth fluorides. The DFT code gives the levels and the moments. Our own scripts find the band edges, taking levels between the k-mesh's points from a like hybrid of shorter range.", "caveats": ["The real crystal is a cubic spinel with somewhat over half its Co on octahedral sites, mixed with Ga, and the rest on tetrahedral ones. This is an ordered model with all of it on octahedral sites, in Imma, whose a and b axes lie at 45° to the cube's."]}, "notes": ["The DFT code calculated the crystal as relaxed in r²SCAN+U, with no atom moved and in its magnetic order, in CAM-B3LYP, which has 19% exact exchange at short range and 65% at long range, with parameters fitted to molecules."], "values": {"band_gap_by_CAM-B3LYP_in_eV": 5.87}, "structure": {"cell": {"a": 5.794, "b": 5.935, "c": 8.356}, "sites": [["Co", "4c", 0.25, 0.25, 0.25], ["Ga", "4a", 0, 0, 0], ["Ga", "4e", 0, 0.25, 0.6345], ["O", "8h", 0, 0.0043, 0.235], ["O", "8i", 0.2349, 0.25, 0.9978]], "relaxed_in": "r²SCAN+U (U = 2.3 eV on Co)", "starting_structure": "a calculated one from the Alexandria database"}, "notes_on_the_results": {"notes": ["Band gap (CAM-B3LYP): 5.87 eV, direct. That is in the zone of the magnetic cell, which is twice as large as the crystal's primitive cell and folds its bands. r²SCAN+U's own gap is 1.70 eV, and direct.", "Moments in CAM-B3LYP: Co 2.60 (2.59 before) μB, with a net moment of 0.00 μB per formula unit."]}, "run_times": {"this_calculation": ["CAM-B3LYP single point (28 atoms, 24 k-points, spin-polarised): 3.4 min on 16 vCPUs (AMD EPYC).", "The DFT code, double-range-separated hybrid single point with band energies (28 atoms, 24 k-points, bands at 4 k-points, spin-polarised): 3.9 min on 16 vCPUs (AMD EPYC).", "Together these used 1.9 vCPU-hours."]}}